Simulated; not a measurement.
{"formula": "TbPd2Ga", "space_group": "Pnma", "property": "plasma frequency and Fermi velocity", "method": {"name": "r²SCAN", "program": "Our DFT code and BoltzTraP2 26.3.1", "known_error": "In our tests on 28 metals, its plasma frequencies missed the measured ones by 13% in the median and were mostly too high, most of all in the magnets Fe and FeSn, at 1.7 and 2.6 times the measured."}, "notes": ["BoltzTraP2 interpolated the bands from 833 irreducible k-points. The sums over the Fermi surface are at 300 K, without spin–orbit coupling. The plasma frequency is Drude's, unscreened. All electrons are taken to have one mean free path λ, which isn't calculated. Correlations that make electrons heavier are left out.", "The remaining notes are on the crystal's structure and ground state.", "Tb is calculated as trivalent, with its 4f electrons held in the core, so their moment and levels are left out. Its PAW file is pslibrary's, regenerated with an added f projector that was set by agreement with VASP."], "values": {"plasma_frequency_eV": 3.45, "rms_fermi_velocity_1e5_m_per_s": 4.01, "resistivity_times_mean_free_path_1e-16_ohm_m2": 17.9, "lowest_plasma_frequency_eV": 2.92, "highest_plasma_frequency_eV": 4.2, "resistivity_times_mean_free_path_along_best_axis_1e-16_ohm_m2": 12.5, "resistivity_times_mean_free_path_along_worst_axis_1e-16_ohm_m2": 23.2}, "structure": {"cell": {"a": 7.351, "b": 7.094, "c": 5.586}, "sites": [["Tb", "4c", 0.0305, 0.25, 0.1457], ["Pd", "8d", 0.1818, 0.0519, 0.5887], ["Ga", "4c", 0.383, 0.25, 0.8559]], "relaxed_in": "r²SCAN", "starting_structure": "a calculated one from the Materials Project"}, "ground_state": {"method": "r²SCAN", "program": "our DFT code", "energy_above_hull_meV_per_atom": 0, "magnetic_order_without_4f_moments": "none"}, "notes_on_the_results": {"notes": ["The plasma frequency is 4.20 eV along b, 3.08 along a and 2.92 along c, with a root mean square of 3.45. On their own k-mesh, these sums have 0.52 states per eV and atom at the Fermi level.", "The resistivity times λ is 12.5 × 10⁻¹⁶ Ω m² along b, 22.4 along c and 23.2 along a, with a harmonic mean of 17.9."]}, "run_times": {"this_property": ["Our DFT code, r²SCAN single point with band energies, 8 runs (16 atoms, 160 k-points): from 22 s (bands at 140 k-points) to 37 s (bands at 320 k-points) on 16 vCPUs (AMD EPYC), summing to 4.2 min.", "BoltzTraP2, band interpolation and Boltzmann transport, 4 runs (16 atoms, 8 bands): from 4 s (54 irreducible k-points) to 6 s (833 irreducible k-points) on 4 vCPUs (Intel Xeon), summing to 18 s.", "Together these used 68 vCPU-minutes."]}}